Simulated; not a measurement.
{"formula": "NaLiFeCl4", "space_group": "Imma", "property": "refractive index and optical absorption", "method": {"name": "r²SCAN+U by independent particles, moved to HSE06's gap, without excitons, local fields, phonons or spin–orbit coupling", "program": "dft", "known_error": "We have no test on magnets, and in our tests on 54 other crystals with direct gaps over 1.2 eV, it missed the refractive index measured below the gap by 3% on average."}, "notes": ["In a magnet one shift for all transitions is crude, and those within an ion's own shell, which colour many such crystals, are missing.", "The onsets share the error of HSE06's gap. In our tests on 44 magnetic insulators of 3d metals, HSE06 missed the measured gap, mostly an edge of absorption, by 0.7 eV on average, and was usually too wide.", "The remaining notes are on the crystal's structure and ground state.", "In our tests on five chlorides and bromides, the gap in r²SCAN with a U was up to 1.5 eV too narrow.", "r²SCAN+U can choose the wrong magnetic order, or give one to a crystal that really has none."], "caution": "Some of these results are doubtful; see the notes after them.", "structure": {"cell": {"a": 7.474, "b": 7.594, "c": 10.894}, "sites": [["Na", "4c", 0.25, 0.25, 0.25], ["Li", "4a", 0, 0, 0], ["Fe", "4e", 0, 0.25, 0.6287], ["Cl", "8h", 0, 0.0091, 0.763], ["Cl", "8i", 0.2457, 0.25, 0.9982]], "relaxed_in": "r²SCAN+U (U = 2.5 eV on Fe)", "starting_structure": "a calculated one from the Alexandria database"}, "values": {"refractive_index_at_long_wavelengths": 1.69, "electronic_permittivity": 2.85, "refractive_index_at_589_nm": 1.71, "refractive_index_at_589_nm_by_polarisation": {"along a": 1.72, "along b": 1.71, "along c": 1.71}, "birefringence_at_long_wavelengths": 0.007, "birefringence_at_589_nm": 0.008, "abbe_number": 39, "onset_of_direct_absorption_at_1_per_μm_eV": 4.09, "onset_above_band_gap_eV": 0.37, "onset_of_direct_absorption_at_10_per_μm_eV": 5.65, "direct_absorption_at_589_nm_per_μm": 0, "efficiency_of_an_ideal_solar_cell_0.5_μm_thick_by_direct_absorption_percent": 0.0}, "ground_state": {"method": "r²SCAN+U", "program": "dft", "energy_above_hull_meV_per_atom": 44, "magnetic_order": "antiferromagnetic"}, "notes_on_the_results": {"notes": ["Every transition is moved up by 0.73 eV, which makes the least direct gap 3.71 eV, as in HSE06. That is also its band gap.", "The transition across r²SCAN+U's least direct gap is forbidden or nearly so: its Kane energy 2|p|²/m is under 0.01 eV. No transition at that point up to 3.0 eV higher has a mean Kane energy of 1 eV.", "Direct absorption that is under 1 per μm, but can still matter in a thick piece, begins at the least direct gap of 3.71 eV.", "Some polarisation reaches 1 per μm at 4.07 eV, but from 4.32 to 4.88 eV none does, and only at 5.02 eV do they all. By axis, it is first reached at 4.07 eV along a, 4.08 eV along b and 4.91 eV along c. In between, the strongest absorption falls back to 0.00 per μm, at 4.54 eV.", "Up to 11 eV, the mean ε₂, smoothed by 0.1 eV, has 5 peaks, of which the lowest in energy and the most prominent are 0.21 at 4.2 eV, 0.82 at 5.8 eV, 1.9 at 8.2 eV and 4.2 at 9.8 eV.", "The order of its spins splits polarisations that the given structure makes alike, so the spread of the onsets is unsure, and the birefringence may owe something to that order.", "A weaker band lies below the main absorption, and the onset at 1 per μm may be either's."]}, "run_times": {"this_property": ["HSE06 single point with band energies (28 atoms, 16 k-points, bands at 4 k-points, spin-polarised): 91 s on 32 vCPUs (Intel Xeon).", "r²SCAN+U single point with independent-particle optics (28 atoms, 64 k-points, 248 bands, k·p interpolation between the k-points, spin-polarised): 3.5 min on 16 vCPUs (Intel Xeon).", "r²SCAN+U single point with independent-particle optics (28 atoms, 64 k-points, 1 k-point for the optics, 73 empty bands, spin-polarised): 44 s on 16 vCPUs (AMD EPYC).", "Together these used 1.9 vCPU-hours."]}}